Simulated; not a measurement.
{"formula": "YRuCuGe2", "space_group": "I-4m2", "property": "plasma frequency and Fermi velocity", "method": {"name": "r²SCAN", "program": "The DFT code and BoltzTraP2 26.3.1", "known_error": "In our tests on 28 metals, its plasma frequencies missed the measured ones by 13% in the median and were mostly too high, most of all in the magnets Fe and FeSn, at 1.7 and 2.6 times the measured."}, "notes": ["BoltzTraP2 interpolated the bands from 1385 irreducible k-points. The sums over the Fermi surface are at 300 K, without spin–orbit coupling, averaged over magnetic domains. The plasma frequency is Drude's, unscreened. All electrons are taken to have one mean free path λ, which isn't calculated. Correlations that make electrons heavier are left out.", "These are the figures of the magnetic order that is given, and can change much with that order."], "caution": "The crystal's structure or ground state is in some doubt; see the notes after the results.", "structure": {"cell": {"a": 4.049, "c": 10.446}, "sites": [["Y", "2a", 0, 0, 0], ["Ru", "2c", 0, 0.5, 0.25], ["Cu", "2d", 0, 0.5, 0.75], ["Ge", "4e", 0, 0, 0.3796]], "relaxed_in": "r²SCAN", "starting_structure": "a calculated one from the Alexandria database"}, "values": {"plasma_frequency_eV": 3.36, "rms_fermi_velocity_1e5_m_per_s": 3.89, "resistivity_times_mean_free_path_1e-16_ohm_m2": 18.4, "lowest_plasma_frequency_eV": 3.18, "highest_plasma_frequency_eV": 3.7, "resistivity_times_mean_free_path_along_best_axis_1e-16_ohm_m2": 16.1, "resistivity_times_mean_free_path_along_worst_axis_1e-16_ohm_m2": 19.8}, "ground_state": {"method": "r²SCAN", "program": "dft", "energy_above_hull_meV_per_atom": 95, "magnetic_order": "antiferromagnetic", "kind_of_order_is_decided_in_this_method": false}, "notes_on_the_results": {"notes": ["The plasma frequency is 3.18 eV in the ab plane and 3.70 along c, with a root mean square of 3.36. On their own k-mesh, these sums have 0.49 states per eV and atom at the Fermi level.", "The resistivity times λ is 19.8 × 10⁻¹⁶ Ω m² in the ab plane and 16.1 along c, with a harmonic mean of 18.4.", "The remaining notes are on the crystal's structure and ground state.", "The magnetic order is undecided, since the lowest states are too close to rank with confidence. Only some starts reach its moments, and DFT often gives such a metal moments that the real one lacks, so this one's may not be real.", "The ground state leaves out spin–orbit coupling, which is strong on Ru, and can change or remove the moments, and with them the order and any gap."]}, "run_times": {"this_property": ["r²SCAN single point with band energies, 9 runs (10 atoms, 576 k-points, spin-polarised): from 43 s (bands at 84 k-points) to 2.1 min (bands at 462 k-points) on 16 vCPUs (Intel Xeon), summing to 14 min.", "BoltzTraP2, band interpolation and Boltzmann transport, 4 runs (10 atoms, 16 bands): from 6 s (522 irreducible k-points) to 15 s (1,385 irreducible k-points) on 4 vCPUs (AMD EPYC), summing to 38 s.", "Together these used 3.8 vCPU-hours."]}}